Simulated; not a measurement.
{"subject": "Diffusion of Ru along the Σ3 (112)[1-10] symmetric tilt boundary of Al (fcc)", "series": ["Solutes and the host's own atoms diffusing along the Σ3 (112)[1-10] symmetric tilt boundary of Al (fcc), in which the moving element changes", "Diffusion of Ru along grain boundaries of Al (fcc), in which the boundary changes", "Diffusion of Ru along the Σ3 (112)[1-10] symmetric tilt boundary of metals, in which the host changes"], "method": "Plane-wave PAW r²SCAN, at a cutoff of 450 eV, with no spin–orbit coupling, zero-point energy, tunnelling or entropy. The periodic cell has 128 sites and one defect, 8.9 Å from its images. Its size is fixed, as are the atoms at its second boundary, 13.4 Å away. The perfect crystal's cell has 108 sites, and meshes that are about as dense. A learned potential proposed the defect's forms and the hops between them, some of several atoms at once, within about 4.5 Å of the boundary. An optimiser of ours then relaxed on r²SCAN's forces the forms that might be lowest, and the forms and saddles of the lowest routes, aiming at 0.03 eV/Å, on 4 k-points and with a Gaussian smearing of 0.25 eV. Those runs had no spin. It passed by those of the host's hops that the potential, corrected by the case's DFT results, put about 0.3 eV or more under their route's top. Hops in which atoms pass from site to site in a ring round the cell were left out. Each relaxed hop was traced from end to end, in steps that move no atom by more than about 1 Å, so a short one may have no points but its ends and its top. No frequencies were calculated. Each energy is a single point on 26 k-points, with a search for lower electronic states, extrapolated from a smearing of 0.15 eV. There the program solves a few k-points and interpolates to the rest, and the search's trials take a coarser mesh. The other methods are such single points on r²SCAN's deciding structures, on 26 k-points, scaled to their own volume of Al: PBEsol (360 eV, lengths × 1.0048) and RPBE (360 eV, lengths × 1.0177). Lengths, charges and moments are r²SCAN's. A route is a chain of hops that carries Ru on without end, at least partly along the named direction, and its migration barrier is its highest point over that defect's lowest form. A guest and its vacancy or extra atom travel together, within about half the cell's width, so routes on which they part are left out. Each activation energy counts from the lowest state in its own cell, so where the boundary binds the mover it can have a higher one than the crystal and still carry more. An activation energy adds the cost of forming that defect from the lowest state of Ru in the same cell, with the host's atoms taken from or given to the perfect crystal.", "known_errors": "In random cases without a gap, a second search, twice as hard and on another potential, changed the easiest direction's value by 0.03 eV on average (2% of the mean value), and by over 0.1 eV in 4 of 32, and the other direction's by 0.02 eV on average (1% of the mean value), and by over 0.1 eV in 3 of 32. In tests, mostly of metals' grain boundaries, a new search in a cell of about twice the area changed the easiest direction's value by 0.15 eV on average (8% of the mean value), and by over 0.1 eV in 7 of 12, and the other direction's by 0.13 eV on average (6% of the mean value), and by over 0.1 eV in 3 of 11. One ordered boundary or interface at 0 K isn't a real one, which is more disordered and has many routes.", "lab_check": "This sort missed its lab check, of activation energies in metals. Differences between guests in one metal were off by 0.41 eV, or 148% of their measured size. Differences between metals' self-diffusion were off by 0.50 eV, or 54% of their measured size. Most guests' measurements are of the triple product, which includes segregation, and were compared with the route's top over the guest in the perfect crystal. The median of three of our higher-energy boundaries stood for a polycrystal. Each was taken in its easiest direction, though a real polycrystal needs the harder ones too.", "clean_boundary": {"method": "r²SCAN", "crystal": "fcc", "sigma": 3, "disorientation_deg": 60.0, "energy_J_m2": 0.508, "excess_volume_A": 0.34, "work_of_separation_J_m2": 1.65, "roomiest_hole_radius_A": 2.2, "roomiest_hole_radius_in_the_bulk_A": 2.0, "repeat_in_coincidence_cells": 1, "found_by": "A search of 2,424 trials on interatomic potentials, ranked by the learned PET-MAD, varied the grains' slide, the boundary's number of atoms and its repeat, at the crystal's composition. r²SCAN relaxed the lowest candidates, and this is the lowest of those that ended soundly, or the simplest that ties with it."}, "doubts": ["Some of these results are doubtful; see the notes after them."], "in_the_perfect_crystal": [{"defect": "Ru on a site", "searched": {"PET-MAD": {"starts": 5, "forms": 1}, "r²SCAN": {"forms": 1}}, "forms": [{"form": "A", "Ru": {"neighbours_A": {"Al": [2.75, 2.75, 2.75, 2.75, 2.75, 2.75, 2.75, 2.75, 2.75, 2.75, 2.75, 2.75]}, "next_atom_beyond_those_A": 4.02, "Voronoi_volume_A3": 14.7, "from_the_nearest_Al_site_A": 0.0}, "over_the_lowest_form_eV": {"r²SCAN": 0.0}}], "lowest_form_over_the_lowest_state_of_Ru_here_eV": {"r²SCAN": 0.0, "PBEsol": 0.0, "RPBE": 0.0}}, {"defect": "Ru in place of Al, with one Al vacancy", "searched": {"PET-MAD": {"starts": 20, "forms": 5, "paths": 9}, "r²SCAN": {"forms": 4, "paths": 1}}, "forms": [{"form": "A", "Ru": {"neighbours_A": {"Al": [2.74, 2.74, 2.74, 2.74, 2.75, 2.75, 2.76, 2.76, 2.76, 2.76, 2.77, 2.78]}, "next_atom_beyond_those_A": 4.01, "Voronoi_volume_A3": 14.8, "from_the_nearest_Al_site_A": 0.03}, "emptiest_Al_site_before_it_was_emptied": {"neighbours_A": {"Al": [2.82, 2.82, 2.82, 2.82, 2.82, 2.82, 2.82, 2.82, 2.82, 2.82, 2.82, 2.82]}, "next_atom_beyond_those_A": 3.99, "Voronoi_volume_A3": 15.9}, "nearest_atom_to_that_site_now_A": 2.78, "Ru_to_that_A": 5.62, "over_the_lowest_form_eV": {"r²SCAN": 0.0}}, {"form": "B", "Ru": {"neighbours_A": {"Al": [2.71, 2.72, 2.72, 2.73, 2.75, 2.75, 2.76, 2.76, 2.78, 2.78, 2.78, 2.79]}, "next_atom_beyond_those_A": 4.01, "Voronoi_volume_A3": 14.7, "from_the_nearest_Al_site_A": 0.06}, "emptiest_Al_site_before_it_was_emptied": {"neighbours_A": {"Al": [2.82, 2.82, 2.82, 2.82, 2.82, 2.82, 2.82, 2.82, 2.82, 2.82, 2.82, 2.82]}, "next_atom_beyond_those_A": 3.99, "Voronoi_volume_A3": 15.9}, "nearest_atom_to_that_site_now_A": 2.73, "Ru_to_that_A": 3.93, "over_the_lowest_form_eV": {"r²SCAN": 0.05}}, {"form": "C", "Ru": {"neighbours_A": {"Al": [2.64, 2.68, 2.68, 2.69, 2.69, 2.73, 2.73, 2.73, 2.74, 2.75, 2.76]}, "next_atom_beyond_those_A": 3.93, "Voronoi_volume_A3": 14.9, "from_the_nearest_Al_site_A": 0.15}, "emptiest_Al_site_before_it_was_emptied": {"neighbours_A": {"Al": [2.82, 2.82, 2.82, 2.82, 2.82, 2.82, 2.82, 2.82, 2.82, 2.82, 2.82, 2.82]}, "next_atom_beyond_those_A": 3.99, "Voronoi_volume_A3": 15.9}, "nearest_atom_to_that_site_now_A": 2.65, "Ru_to_that_A": 2.97, "over_the_lowest_form_eV": {"r²SCAN": 0.08}}, {"form": "D", "Ru": {"neighbours_A": {"Al": [2.74, 2.74, 2.74, 2.74, 2.75, 2.75, 2.75, 2.75, 2.76, 2.76, 2.76, 2.76]}, "next_atom_beyond_those_A": 4.01, "Voronoi_volume_A3": 14.7, "from_the_nearest_Al_site_A": 0.01}, "emptiest_Al_site_before_it_was_emptied": {"neighbours_A": {"Al": [2.82, 2.82, 2.82, 2.82, 2.82, 2.82, 2.82, 2.82, 2.82, 2.82, 2.82, 2.82]}, "next_atom_beyond_those_A": 3.99, "Voronoi_volume_A3": 15.9}, "nearest_atom_to_that_site_now_A": 2.76, "Ru_to_that_A": 6.32, "over_the_lowest_form_eV": {"r²SCAN": 0.08}}], "lowest_form_over_the_lowest_state_of_Ru_here_eV": {"r²SCAN": 0.71, "PBEsol": 0.74, "RPBE": 0.62}, "main_hops": [{"hop": 1, "between_forms": ["C", "C"], "atoms_that_move_A": [["Ru", 3.12]], "Ru_at_the_top": {"neighbours_A": {"Al": [2.4, 2.4, 2.51, 2.51, 2.63, 2.64]}, "next_atom_beyond_those_A": 3.45, "Voronoi_volume_A3": 17.9}, "top_over_its_two_ends_eV": {"r²SCAN": [2.05, 2.05]}, "top_over_the_lowest_form_eV": {"r²SCAN": 2.13}}], "lowest_route_in_any_direction": {"hops_in_a_repeat": 4, "repeat_A": 2.83, "highest_hop": 1, "migration_barrier_eV": {"r²SCAN": 2.13, "PBEsol": 1.92, "RPBE": 1.76}}}, {"defect": "Ru as an interstitial, or on a site beside an interstitial Al atom", "searched": {"PET-MAD": {"starts": 69, "forms": 7, "paths": 251}, "r²SCAN": {"forms": 1, "paths": 4, "further_tops_looked_at": 15}}, "forms": [{"form": "A", "Ru": {"neighbours_A": {"Al": [2.31, 2.39, 2.39, 2.39, 2.4, 2.57, 2.89, 2.89, 2.89, 2.9]}, "next_atom_beyond_those_A": 3.95, "Voronoi_volume_A3": 12.6, "from_the_nearest_Al_site_A": 1.39}, "host_atoms_well_off_their_sites": 1, "over_the_lowest_form_eV": {"r²SCAN": 0.0}}], "lowest_form_over_the_lowest_state_of_Ru_here_eV": {"r²SCAN": 2.21, "PBEsol": 1.76, "RPBE": 1.64}, "main_hops": [{"hop": 1, "between_forms": ["A", "A"], "atoms_that_move_A": [["Ru", 2.95], ["Al", 0.93], ["Al", 0.91]], "Ru_at_the_top": {"neighbours_A": {"Al": [2.25, 2.25, 2.51, 2.51, 2.51, 2.52]}, "next_atom_beyond_those_A": 2.91, "Voronoi_volume_A3": 12.9}, "top_over_its_two_ends_eV": {"r²SCAN": [1.32, 1.32]}, "top_over_the_lowest_form_eV": {"r²SCAN": 1.32}}], "lowest_route_in_any_direction": {"hops_in_a_repeat": 2, "repeat_A": 2.83, "highest_hop": 1, "migration_barrier_eV": {"r²SCAN": 1.32, "PBEsol": 1.28, "RPBE": 1.23}}}], "at_the_boundary": [{"defect": "Ru on a site", "searched": {"PET-MAD": {"starts": 26, "forms": 9}, "r²SCAN": {"forms": 1}}, "forms": [{"form": "A", "Ru": {"height_A": 1.7, "neighbours_A": {"Al": [2.61, 2.62, 2.66, 2.67, 2.67, 2.67, 2.67, 2.71, 2.71, 2.78, 2.79]}, "next_atom_beyond_those_A": 3.86, "Voronoi_volume_A3": 14.2, "from_the_nearest_Al_site_A": 0.03}, "over_the_lowest_form_eV": {"r²SCAN": 0.0}}], "lowest_form_over_the_lowest_state_of_Ru_here_eV": {"r²SCAN": 0.0, "PBEsol": 0.0, "RPBE": 0.0}}, {"defect": "Ru in place of Al, with one Al vacancy", "searched": {"PET-MAD": {"starts": 210, "forms": 228, "paths": 795}, "r²SCAN": {"forms": 46, "paths": 30, "further_tops_looked_at": 50}}, "forms": [{"form": "A", "Ru": {"height_A": 1.71, "neighbours_A": {"Al": [2.57, 2.59, 2.6, 2.62, 2.62, 2.63, 2.65, 2.66, 2.67, 2.67]}, "next_atom_beyond_those_A": 3.79, "Voronoi_volume_A3": 13.9, "from_the_nearest_Al_site_A": 0.12, "Bader_charge_e": -4.53}, "emptiest_Al_site_before_it_was_emptied": {"height_A": 1.68, "neighbours_A": {"Al": [2.7, 2.7, 2.75, 2.75, 2.76, 2.77, 2.77, 2.81, 2.81, 2.82, 2.82]}, "next_atom_beyond_those_A": 3.82, "Voronoi_volume_A3": 15.6}, "nearest_atom_to_that_site_now_A": 2.47, "Ru_to_that_A": 2.94, "over_the_lowest_form_eV": {"r²SCAN": 0.0}}, {"form": "B", "Ru": {"height_A": 0.74, "neighbours_A": {"Al": [2.57, 2.59, 2.6, 2.61, 2.61, 2.64, 2.64, 2.66, 2.66, 2.67]}, "next_atom_beyond_those_A": 3.78, "Voronoi_volume_A3": 13.9, "from_the_nearest_Al_site_A": 0.77}, "emptiest_Al_site_before_it_was_emptied": {"height_A": 0.5, "neighbours_A": {"Al": [2.7, 2.7, 2.78, 2.79, 2.79, 2.8, 2.8, 2.82, 2.82, 3.14, 3.14]}, "next_atom_beyond_those_A": 3.92, "Voronoi_volume_A3": 17.1}, "nearest_atom_to_that_site_now_A": 2.05, "Ru_to_that_A": 3.09, "host_atoms_well_off_their_sites": 7, "over_the_lowest_form_eV": {"r²SCAN": 0.03}}, {"form": "C", "Ru": {"height_A": 1.76, "neighbours_A": {"Al": [2.57, 2.63, 2.64, 2.65, 2.66, 2.66, 2.67, 2.69, 2.76, 2.8]}, "next_atom_beyond_those_A": 3.87, "Voronoi_volume_A3": 14.8, "from_the_nearest_Al_site_A": 1.39}, "emptiest_Al_site_before_it_was_emptied": {"height_A": 0.5, "neighbours_A": {"Al": [2.7, 2.7, 2.78, 2.79, 2.79, 2.8, 2.8, 2.82, 2.82, 3.14, 3.14]}, "next_atom_beyond_those_A": 3.92, "Voronoi_volume_A3": 17.1}, "nearest_atom_to_that_site_now_A": 1.96, "Ru_to_that_A": 3.54, "host_atoms_well_off_their_sites": 6, "over_the_lowest_form_eV": {"r²SCAN": 0.87}}, {"form": "D", "Ru": {"height_A": 0.52, "neighbours_A": {"Al": [2.56, 2.59, 2.65, 2.67, 2.67, 2.68, 2.7, 2.7, 2.73, 3.03]}, "next_atom_beyond_those_A": 3.87, "Voronoi_volume_A3": 15.2, "from_the_nearest_Al_site_A": 0.17}, "emptiest_Al_site_before_it_was_emptied": {"height_A": 3.14, "neighbours_A": {"Al": [2.76, 2.8, 2.82, 2.82, 2.82, 2.82, 2.84, 2.84, 2.86, 2.86, 2.86, 2.86]}, "next_atom_beyond_those_A": 3.95, "Voronoi_volume_A3": 16.0}, "nearest_atom_to_that_site_now_A": 2.54, "Ru_to_that_A": 3.03, "over_the_lowest_form_eV": {"r²SCAN": 1.04}}, {"form": "E", "Ru": {"height_A": 0.48, "neighbours_A": {"Al": [2.45, 2.45, 2.47, 2.51, 2.54, 2.61, 2.61, 2.69, 2.71]}, "next_atom_beyond_those_A": 3.84, "Voronoi_volume_A3": 13.6, "from_the_nearest_Al_site_A": 1.78}, "emptiest_Al_site_before_it_was_emptied": {"height_A": 1.14, "neighbours_A": {"Al": [2.8, 2.8, 2.82, 2.82, 2.82, 2.82, 2.84, 2.84, 2.9, 2.9, 2.92]}, "next_atom_beyond_those_A": 3.69, "Voronoi_volume_A3": 17.3}, "nearest_atom_to_that_site_now_A": 2.16, "Ru_to_that_A": 3.3, "host_atoms_well_off_their_sites": 1, "over_the_lowest_form_eV": {"r²SCAN": 1.31}}, {"form": "F", "Ru": {"height_A": 0.86, "neighbours_A": {"Al": [2.4, 2.41, 2.44, 2.52, 2.53, 2.62, 2.64, 2.72, 2.79]}, "next_atom_beyond_those_A": 3.53, "Voronoi_volume_A3": 13.2, "from_the_nearest_Al_site_A": 1.91}, "emptiest_Al_site_before_it_was_emptied": {"height_A": 3.14, "neighbours_A": {"Al": [2.76, 2.8, 2.82, 2.82, 2.82, 2.82, 2.84, 2.84, 2.86, 2.86, 2.86, 2.86]}, "next_atom_beyond_those_A": 3.95, "Voronoi_volume_A3": 16.0}, "nearest_atom_to_that_site_now_A": 2.6, "Ru_to_that_A": 3.99, "over_the_lowest_form_eV": {"r²SCAN": 1.48}}, {"form": "G", "Ru": {"height_A": 0.56, "neighbours_A": {"Al": [2.47, 2.49, 2.5, 2.54, 2.56, 2.58, 2.6, 2.72, 2.89, 3.12]}, "next_atom_beyond_those_A": 3.99, "Voronoi_volume_A3": 13.9, "from_the_nearest_Al_site_A": 2.02}, "emptiest_Al_site_before_it_was_emptied": {"height_A": 0.5, "neighbours_A": {"Al": [2.7, 2.7, 2.78, 2.79, 2.79, 2.8, 2.8, 2.82, 2.82, 3.14, 3.14]}, "next_atom_beyond_those_A": 3.92, "Voronoi_volume_A3": 17.1}, "nearest_atom_to_that_site_now_A": 1.67, "Ru_to_that_A": 2.02, "host_atoms_well_off_their_sites": 5, "over_the_lowest_form_eV": {"r²SCAN": 1.57}}], "lowest_form_over_the_lowest_state_of_Ru_here_eV": {"r²SCAN": 0.38, "PBEsol": 0.37, "RPBE": 0.3}, "main_hops": [{"hop": 1, "between_forms": ["G", "C"], "atoms_that_move_A": [["Ru", 1.79], ["Al", 1.47], ["Al", 1.46], ["Al", 1.04]], "Ru_at_the_top": {"height_A": 0.56, "neighbours_A": {"Al": [2.47, 2.49, 2.5, 2.54, 2.56, 2.58, 2.6, 2.72, 2.89, 3.12]}, "next_atom_beyond_those_A": 3.99, "Voronoi_volume_A3": 13.9}, "top": "Its higher end, as no barrier was found between the two.", "top_over_its_two_ends_eV": {"r²SCAN": [0.0, 0.69]}, "top_over_the_lowest_form_eV": {"r²SCAN": 1.57}}, {"hop": 2, "between_forms": ["G", "E"], "atoms_that_move_A": [["Al", 1.99], ["Al", 1.63], ["Al", 1.33], ["Al", 0.81]], "Al_at_the_top": {"height_A": 1.49, "neighbours_A": {"Ru": [2.58], "Al": [2.64, 2.7, 2.76, 2.77, 2.8, 2.82, 2.89, 2.96]}, "next_atom_beyond_those_A": 3.26, "Voronoi_volume_A3": 17.1}, "top": "Its higher end, as no barrier was found between the two.", "top_over_its_two_ends_eV": {"r²SCAN": [0.0, 0.25]}, "top_over_the_lowest_form_eV": {"r²SCAN": 1.57}}, {"hop": 3, "between_forms": ["one that isn't listed", "one that isn't listed"], "atoms_that_move_A": [["Ru", 1.97], ["Al", 1.43], ["Al", 1.04]], "Ru_at_the_top": {"height_A": 1.28, "neighbours_A": {"Al": [2.51, 2.51, 2.56, 2.67, 2.69, 2.7, 2.71, 2.8, 2.84]}, "next_atom_beyond_those_A": 3.17, "Voronoi_volume_A3": 15.3}, "top_over_the_lowest_form_eV": {"r²SCAN": 1.69}}, {"hop": 4, "between_forms": ["one that isn't listed", "one that isn't listed"], "atoms_that_move_A": [["Al", 3.62], ["Al", 1.06]], "Al_at_the_top": {"height_A": 0.93, "neighbours_A": {"Al": [2.6, 2.63, 2.66, 2.91, 2.99, 3.0, 3.05]}, "next_atom_beyond_those_A": 3.31, "Voronoi_volume_A3": 21.6}, "top_over_the_lowest_form_eV": {"r²SCAN": 1.71}}, {"hop": 5, "between_forms": ["one that isn't listed", "F"], "atoms_that_move_A": [["Al", 1.87]], "Al_at_the_top": {"height_A": 2.2, "neighbours_A": {"Ru": [2.56], "Al": [2.61, 2.76, 2.78, 2.79, 2.8]}, "next_atom_beyond_those_A": 3.17, "Voronoi_volume_A3": 20.1}, "top_over_the_lowest_form_eV": {"r²SCAN": 1.72}}, {"hop": 6, "between_forms": ["F", "D"], "atoms_that_move_A": [["Al", 2.76], ["Ru", 2.39], ["Al", 0.89]], "Ru_at_the_top": {"height_A": 0.77, "neighbours_A": {"Al": [2.41, 2.46, 2.47, 2.5, 2.55, 2.59, 2.62, 2.77, 2.83]}, "next_atom_beyond_those_A": 3.28, "Voronoi_volume_A3": 13.5, "Bader_charge_e": -4.6}, "top_over_its_two_ends_eV": {"r²SCAN": [0.37, 0.81]}, "top_over_the_lowest_form_eV": {"r²SCAN": 1.85}}], "lowest_route_along_[1-10]": {"highest_hop": 2, "migration_barrier_eV": {"r²SCAN": 1.57, "PBEsol": 1.33, "RPBE": 1.22}}, "lowest_route_along_[11-1]": {"hops_in_a_repeat": 20, "repeat_A": {"[1-10]": 0.0, "[11-1]": 6.92}, "highest_hop": 6, "migration_barrier_eV": {"r²SCAN": 1.85, "PBEsol": 1.71, "RPBE": 1.52}}}, {"defect": "Ru as an interstitial, or on a site beside an interstitial Al atom", "searched": {"PET-MAD": {"starts": 163, "forms": 55, "paths": 1030}, "r²SCAN": {"forms": 7, "paths": 10, "further_tops_looked_at": 17}}, "forms": [{"form": "A", "Ru": {"height_A": 0.7, "neighbours_A": {"Al": [2.41, 2.42, 2.42, 2.52, 2.53, 2.56, 2.56, 2.61]}, "next_atom_beyond_those_A": 3.07, "Voronoi_volume_A3": 13.1, "from_the_nearest_Al_site_A": 1.95}, "over_the_lowest_form_eV": {"r²SCAN": 0.0}}, {"form": "B", "Ru": {"height_A": 0.5, "neighbours_A": {"Al": [2.41, 2.41, 2.45, 2.49, 2.49, 2.52, 2.53, 2.67, 2.89]}, "next_atom_beyond_those_A": 3.69, "Voronoi_volume_A3": 12.8, "from_the_nearest_Al_site_A": 2.14}, "over_the_lowest_form_eV": {"r²SCAN": 0.04}}, {"form": "C", "Ru": {"height_A": 0.97, "neighbours_A": {"Al": [2.54, 2.57, 2.61, 2.64, 2.68, 2.68, 2.72, 2.73, 2.73, 2.74, 2.99]}, "next_atom_beyond_those_A": 3.93, "Voronoi_volume_A3": 14.2, "from_the_nearest_Al_site_A": 0.43}, "Al_atom_farthest_off_a_site": {"height_A": 0.24, "neighbours_A": {"Ru": [2.57], "Al": [2.58, 2.59, 2.62, 2.64, 2.69, 2.7, 2.82, 2.93, 3.15]}, "next_atom_beyond_those_A": 3.41, "Voronoi_volume_A3": 15.2, "from_the_nearest_Al_site_A": 1.56}, "Ru_to_that_A": 2.57, "host_atoms_well_off_their_sites": 4, "over_the_lowest_form_eV": {"r²SCAN": 0.99}}], "lowest_form_over_the_lowest_state_of_Ru_here_eV": {"r²SCAN": 0.46, "PBEsol": 0.39, "RPBE": 0.34}, "main_hops": [{"hop": 1, "between_forms": ["A", "A"], "atoms_that_move_A": [["Ru", 2.75]], "Ru_at_the_top": {"height_A": 0.59, "neighbours_A": {"Al": [2.35, 2.36, 2.53, 2.54, 2.59, 2.59, 2.68, 2.79, 2.8]}, "next_atom_beyond_those_A": 3.24, "Voronoi_volume_A3": 13.3}, "top_over_its_two_ends_eV": {"r²SCAN": [1.12, 1.12]}, "top_over_the_lowest_form_eV": {"r²SCAN": 1.12}}, {"hop": 2, "between_forms": ["A", "C"], "atoms_that_move_A": [["Ru", 2.44], ["Al", 2.21], ["Al", 2.03], ["Al", 2.01]], "Ru_at_the_top": {"height_A": 1.03, "neighbours_A": {"Al": [2.51, 2.58, 2.58, 2.59, 2.61, 2.66, 2.7, 2.77, 2.79, 2.81]}, "next_atom_beyond_those_A": 3.31, "Voronoi_volume_A3": 14.3}, "top_over_its_two_ends_eV": {"r²SCAN": [1.48, 0.49]}, "top_over_the_lowest_form_eV": {"r²SCAN": 1.48}}], "lowest_route_along_[1-10]": {"hops_in_a_repeat": 1, "repeat_A": {"[1-10]": 2.82, "[11-1]": 0.0}, "highest_hop": 1, "migration_barrier_eV": {"r²SCAN": 1.12, "PBEsol": 0.92, "RPBE": 0.89}}, "lowest_route_along_[11-1]": {"hops_in_a_repeat": 6, "repeat_A": {"[1-10]": 5.65, "[11-1]": 6.92}, "highest_hop": 2, "migration_barrier_eV": {"r²SCAN": 1.48, "PBEsol": 1.27, "RPBE": 1.21}}}], "result": {"in the perfect crystal": {"carried_in_r²SCAN_by": "Ru in place of Al, with one Al vacancy", "activation_energy_eV": {"r²SCAN": 2.84, "PBEsol": 2.66, "RPBE": 2.39}}, "along [1-10]": {"carried_in_r²SCAN_by": "Ru as an interstitial, or on a site beside an interstitial Al atom", "activation_energy_eV": {"r²SCAN": 1.57, "PBEsol": 1.31, "RPBE": 1.23}}, "along [11-1]": {"carried_in_r²SCAN_by": "Ru as an interstitial, or on a site beside an interstitial Al atom", "activation_energy_eV": {"r²SCAN": 1.94, "PBEsol": 1.66, "RPBE": 1.54}}, "segregation_energy_eV_negative_if_bound": {"r²SCAN": -0.41, "PBEsol": -0.4, "RPBE": -0.37}, "easiest_top_over_the_lowest_state_in_the_perfect_crystal_eV": {"r²SCAN": 1.16, "PBEsol": 0.91, "RPBE": 0.86}, "easiest_direction_less_the_perfect_crystal_eV": {"r²SCAN": -1.27, "PBEsol": -1.35, "RPBE": -1.16}, "agreement": "The methods agree on the sign. In r²SCAN, PBEsol and RPBE the activation energy is lower along the boundary. They span 0.19 eV, or 14% of the largest.", "with_the_segregation_energy_counted": {"about": "That difference plus the segregation energy is the change in the activation energy of the flux of Ru, while it's dilute and in equilibrium with the perfect crystal. A strongly bound one soon fills its sites, and then gains less.", "easiest_direction_less_the_perfect_crystal_eV": {"r²SCAN": -1.68, "PBEsol": -1.75, "RPBE": -1.53}, "agreement": "The methods agree on the sign. In r²SCAN, PBEsol and RPBE that flux has a lower activation energy along the boundary. They span 0.22 eV, or 13% of the largest."}, "log10_rates": {"about": "The common logarithm of (kT/h) exp(−E/kT), per second, with that activation energy as E. The prefactor is assumed, and entropies and correlation are left out, so it may be off by a few powers of ten.", "at_100_C": {"easiest direction": {"r²SCAN": -8.3, "PBEsol": -4.8, "RPBE": -3.7, "spread": 4.6}, "perfect crystal": {"r²SCAN": -25.5, "PBEsol": -23.0, "RPBE": -19.4, "spread": 6.1}}, "at_400_C": {"easiest direction": {"r²SCAN": 1.4, "PBEsol": 3.3, "RPBE": 3.9, "spread": 2.5}, "perfect crystal": {"r²SCAN": -8.1, "PBEsol": -6.8, "RPBE": -4.7, "spread": 3.4}}}}, "structures": {"of": "Ru as an interstitial, or on a site beside an interstitial Al atom, at the boundary, relaxed in r²SCAN", "cell_A": [[5.6493, 6.9189, 0.0], [-5.6493, 6.9189, 0.0], [0.0, 0.0, 26.7754]], "boundary_at_z_A": 13.39, "symbols": "Al Al Al Al Al Al Al Al Al Al Al Al Al Al Al Al Al Al Al Al Al Al Al Al Al Al Al Al Al Al Al Al Al Al Al Al Al Al Al Al Al Al Al Al Al Al Al Al Al Al Al Al Al Al Al Al Al Al Al Al Al Al Al Al Al Al Al Al Al Al Al Al Al Al Al Al Al Al Al Al Al Al Al Al Al Al Al Al Al Al Al Al Al Al Al Al Al Al Al Al Al Al Al Al Al Al Al Al Al Al Al Al Al Al Al Al Al Al Al Al Al Al Al Al Al Al Al Al Ru", "lowest_form_A": [[-0.71, 11.77, 0.65], [-2.12, 9.58, 1.68], [-2.12, 13.43, 25.64], [-0.71, 8.85, 26.27], [2.12, 4.85, 0.65], [0.71, 2.66, 1.68], [0.71, 6.51, 25.64], [2.12, 1.93, 26.27], [2.12, 11.77, 0.65], [0.71, 9.58, 1.68], [0.71, 13.43, 25.64], [2.12, 8.85, 26.27], [4.94, 11.77, 0.65], [3.53, 9.58, 1.68], [3.53, 13.43, 25.64], [4.94, 8.85, 26.27], [-0.71, 7.25, 2.15], [-2.12, 11.94, 3.12], [-0.71, 9.64, 4.03], [-2.12, 7.33, 4.69], [-0.71, 11.98, 5.56], [-2.13, 9.66, 6.41], [-0.72, 7.36, 7.16], [-2.14, 11.99, 7.99], [-0.72, 9.68, 8.83], [-2.12, 7.39, 9.62], [-0.73, 11.99, 10.38], [-2.12, 9.72, 11.26], [-0.73, 7.44, 12.12], [-2.14, 8.93, 14.02], [-0.73, 11.17, 15.07], [-2.36, 13.32, 15.87], [-0.74, 8.77, 16.52], [-2.16, 11.05, 17.45], [-0.73, 13.37, 18.25], [-2.13, 8.77, 19.01], [-0.72, 11.09, 19.86], [-2.14, 13.41, 20.67], [-0.72, 8.81, 21.47], [-2.13, 11.12, 22.29], [-0.71, 13.43, 23.13], [-2.12, 8.82, 23.88], [-0.7, 11.14, 24.71], [2.12, 0.33, 2.16], [0.7, 5.02, 3.12], [2.12, 2.71, 4.02], [0.7, 0.41, 4.69], [2.11, 5.05, 5.56], [0.7, 2.74, 6.42], [2.12, 0.45, 7.15], [0.69, 5.07, 8.0], [2.11, 2.78, 8.84], [0.72, 0.48, 9.58], [2.11, 5.11, 10.44], [0.7, 2.84, 11.29], [2.13, 0.51, 12.08], [0.67, 5.15, 12.91], [0.7, 1.86, 14.01], [2.01, 4.1, 15.03], [0.62, 6.46, 15.64], [2.11, 1.83, 16.59], [0.65, 4.13, 17.43], [2.05, 6.46, 18.26], [0.68, 1.85, 19.01], [2.09, 4.17, 19.86], [0.68, 6.49, 20.69], [2.11, 1.88, 21.46], [0.7, 4.2, 22.3], [2.12, 6.51, 23.14], [0.71, 1.9, 23.88], [2.13, 4.21, 24.71], [2.12, 7.25, 2.16], [0.71, 11.94, 3.12], [2.12, 9.64, 4.03], [0.7, 7.33, 4.69], [2.12, 11.97, 5.55], [0.7, 9.66, 6.41], [2.1, 7.36, 7.16], [0.7, 11.99, 7.99], [2.1, 9.7, 8.84], [0.68, 7.39, 9.62], [2.09, 12.02, 10.44], [0.67, 9.72, 11.27], [2.07, 7.43, 12.08], [0.75, 11.97, 12.87], [0.67, 8.93, 14.02], [2.16, 11.02, 15.03], [0.87, 13.32, 15.87], [2.06, 8.75, 16.59], [0.69, 11.06, 17.44], [2.13, 13.38, 18.25], [0.67, 8.77, 19.02], [2.11, 11.09, 19.86], [0.7, 13.41, 20.67], [2.11, 8.81, 21.46], [0.71, 11.12, 22.29], [2.12, 13.43, 23.13], [0.7, 8.82, 23.88], [2.12, 11.13, 24.71], [4.94, 7.25, 2.15], [3.53, 11.94, 3.12], [4.94, 9.64, 4.03], [3.53, 7.33, 4.69], [4.94, 11.97, 5.56], [3.52, 9.66, 6.42], [4.93, 7.37, 7.16], [3.52, 11.99, 8.0], [4.93, 9.7, 8.84], [3.48, 7.4, 9.57], [4.92, 12.01, 10.45], [3.5, 9.76, 11.29], [4.92, 7.5, 11.83], [3.52, 12.07, 12.9], [3.48, 8.79, 14.01], [4.91, 11.0, 15.02], [3.55, 13.38, 15.64], [4.91, 8.61, 16.47], [3.52, 11.05, 17.43], [4.91, 13.4, 18.18], [3.51, 8.76, 19.01], [4.92, 11.1, 19.86], [3.52, 13.41, 20.68], [4.93, 8.81, 21.46], [3.53, 11.12, 22.3], [4.94, 13.43, 23.14], [3.53, 8.82, 23.88], [4.95, 11.13, 24.72], [-2.22, 11.95, 12.86], [-0.74, 13.59, 14.09]], "top_of_the_easiest_route_A": [[-0.71, 11.77, 0.65], [-2.12, 9.58, 1.68], [-2.12, 13.43, 25.64], [-0.71, 8.85, 26.27], [2.12, 4.85, 0.65], [0.71, 2.66, 1.68], [0.71, 6.51, 25.64], [2.12, 1.93, 26.27], [2.12, 11.77, 0.65], [0.71, 9.58, 1.68], [0.71, 13.43, 25.64], [2.12, 8.85, 26.27], [4.94, 11.77, 0.65], [3.53, 9.58, 1.68], [3.53, 13.43, 25.64], [4.94, 8.85, 26.27], [-0.71, 7.23, 2.18], [-2.12, 11.89, 3.12], [-0.71, 9.55, 4.02], [-2.13, 7.23, 4.72], [-0.72, 11.85, 5.56], [-2.14, 9.51, 6.4], [-0.72, 7.19, 7.18], [-2.15, 11.8, 7.97], [-0.73, 9.48, 8.79], [-2.15, 7.09, 9.61], [-0.75, 11.79, 10.35], [-2.15, 9.25, 11.12], [-0.72, 7.2, 12.29], [-2.14, 8.89, 14.04], [-0.8, 11.29, 15.12], [-2.14, 13.75, 16.25], [-0.71, 8.91, 16.53], [-2.15, 11.21, 17.55], [-0.65, 13.59, 18.35], [-2.14, 8.92, 19.02], [-0.72, 11.24, 19.91], [-2.13, 13.55, 20.71], [-0.73, 8.91, 21.47], [-2.13, 11.22, 22.31], [-0.71, 13.5, 23.15], [-2.12, 8.88, 23.88], [-0.7, 11.16, 24.72], [2.12, 0.32, 2.18], [0.7, 4.97, 3.12], [2.11, 2.63, 4.02], [0.7, 0.31, 4.71], [2.1, 4.93, 5.56], [0.68, 2.59, 6.4], [2.09, 0.27, 7.18], [0.67, 4.88, 7.99], [2.08, 2.56, 8.79], [0.68, 0.26, 9.67], [2.09, 4.87, 10.35], [0.7, 2.59, 11.22], [2.06, 0.28, 12.3], [0.76, 4.95, 12.8], [0.74, 2.37, 13.91], [2.14, 4.36, 15.13], [0.96, 6.84, 15.01], [2.06, 1.98, 16.53], [0.71, 4.4, 17.45], [2.01, 6.67, 18.34], [0.7, 2.06, 19.03], [2.1, 4.32, 19.91], [0.67, 6.62, 20.74], [2.11, 2.0, 21.46], [0.7, 4.28, 22.31], [2.11, 6.58, 23.15], [0.71, 1.96, 23.88], [2.12, 4.24, 24.72], [2.12, 7.23, 2.18], [0.7, 11.89, 3.12], [2.12, 9.54, 4.02], [0.7, 7.23, 4.72], [2.11, 11.84, 5.56], [0.69, 9.51, 6.4], [2.09, 7.2, 7.2], [0.69, 11.8, 7.98], [2.1, 9.48, 8.82], [0.67, 7.17, 9.68], [2.08, 11.79, 10.42], [0.64, 9.51, 11.23], [2.08, 7.3, 12.16], [0.59, 11.86, 12.79], [0.62, 9.29, 13.93], [2.03, 11.42, 15.07], [0.38, 13.77, 14.98], [2.04, 9.06, 16.57], [0.64, 11.32, 17.46], [2.08, 13.58, 18.2], [0.67, 8.97, 19.03], [2.1, 11.25, 19.89], [0.72, 13.54, 20.73], [2.1, 8.92, 21.47], [0.7, 11.2, 22.31], [2.12, 13.5, 23.15], [0.7, 8.87, 23.88], [2.12, 11.16, 24.72], [4.94, 7.23, 2.18], [3.53, 11.89, 3.12], [4.94, 9.54, 4.02], [3.52, 7.23, 4.72], [4.93, 11.84, 5.56], [3.51, 9.5, 6.41], [4.92, 7.19, 7.2], [3.5, 11.78, 7.99], [4.91, 9.48, 8.82], [3.5, 7.19, 9.66], [4.92, 11.79, 10.42], [3.5, 9.53, 11.26], [4.91, 7.3, 12.15], [3.5, 11.77, 12.82], [3.5, 8.92, 14.11], [4.96, 11.4, 15.06], [3.51, 13.63, 15.71], [4.96, 9.06, 16.58], [3.5, 11.3, 17.45], [4.92, 13.58, 18.19], [3.51, 8.96, 19.02], [4.92, 11.25, 19.88], [3.52, 13.54, 20.67], [4.93, 8.92, 21.46], [3.52, 11.22, 22.3], [4.93, 13.5, 23.15], [3.52, 8.88, 23.88], [4.94, 11.16, 24.72], [-2.15, 11.23, 12.62], [-2.17, 13.17, 13.97]]}, "notes_on_the_results": {"doubts": ["For Ru in place of Al, with one Al vacancy, at the boundary: at its highest point along [11-1] the two sides have sheared by 0.6 Å, which one defect couldn't do to a wide boundary, so that barrier may depend on the cell's width.", "For Ru as an interstitial, or on a site beside an interstitial Al atom, at the boundary: its highest hop along [11-1] moves 4 atoms at once, by 8.7 Å in all, in a cell only 8.9 Å wide, so its barrier may depend on that width."]}, "run_times": ["search for forms and paths on the learned potential PET-MAD, 43 runs (107 to 129 atoms): 1 to 5,681 s each on 8 vCPUs (AMD EPYC 9755).", "search for forms and paths on the learned potential PET-MAD, 2 runs (127 to 129 atoms): 8,325 to 9,798 s each on 16 vCPUs (AMD EPYC 9755).", "force constants on the learned potential PET-MAD, from which DFT's optimiser starts, 27 runs (127 to 129 atoms): 47 to 528 s each on 8 vCPUs (AMD EPYC 9755).", "r²SCAN relaxations of forms, paths and saddles in the DFT code, 35 runs (127 to 129 atoms): 8 to 168 s each on one H100.", "r²SCAN single point, with a search for lower electronic states, in the DFT code, 26 runs (107 to 129 atoms): 15 to 33 s each on one H100.", "PBEsol stresses of the perfect crystal, for its lattice, in the DFT code (1 atoms): 4 s on 16 vCPUs (AMD EPYC).", "PBEsol single point, with a search for lower electronic states, in the DFT code, 16 runs (107 to 129 atoms): 13 to 29 s each on one H100.", "RPBE stresses of the perfect crystal, for its lattice, in the DFT code (1 atoms): 4 s on 16 vCPUs (AMD EPYC).", "RPBE single point, with a search for lower electronic states, in the DFT code, 16 runs (107 to 129 atoms): 12 to 23 s each on one H100.", "r²SCAN relaxations of forms, paths and saddles in the DFT code, 17 runs (107 to 109 atoms): 55 to 2,113 s each on 8 vCPUs (AMD EPYC 9755).", "r²SCAN single point, with a search for lower electronic states, in the DFT code (108 atoms): 103 s on 8 vCPUs (AMD EPYC).", "PBEsol single point, with a search for lower electronic states, in the DFT code (108 atoms): 45 s on 8 vCPUs (AMD EPYC).", "RPBE single point, with a search for lower electronic states, in the DFT code (108 atoms): 45 s on 8 vCPUs (AMD EPYC)."]}